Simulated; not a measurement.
{"formula": "RbNaIrBr6", "space_group": "P312", "property": "magnetic ground state among collinear orders", "method": {"name": "r²SCAN+rVV10", "program": "The DFT code, and the DFT code for spin–orbit coupling, in r²SCAN's locally collinear form", "known_error": "On insulators without a U in our tests, it told rightly whether a magnet has a net moment or is an antiferromagnet in 124 of 135, missed measured ordered moments by 0.4 μB on average, and gave an order to 9 of 22 that really have none. Its competing phases and elements may have used any of our builds. Put on one zero, their energies agreed within 0.13 meV per atom in nine of ten, but about one magnetic run in fifty ended in another state."}, "notes": ["The moments are spins alone, and a site's is that within a sphere whose radius is about 0.4 of its atom's shortest bond. That holds only a third to three quarters of a 4d or 5d ion's spin.", "The values with spin–orbit coupling rest on a further run, with no atom moved and the spins started along c. All the others leave it out.", "The ground state's two gaps alone don't show whether spin–orbit coupling has inverted the bands.", "Without a U, the gap in r²SCAN+rVV10 of a compound with moments on an open d shell can be several times too narrow.", "The magnetic orders were compared without spin–orbit coupling, which is strong on Ir, and can change which is lowest."], "caution": "Some of these results are doubtful; see the notes after them.", "values": {"magnetic_order": "antiferromagnetic", "kind_of_order_is_decided_in_this_method": true, "net_moment_μB_per_formula_unit": 0.0, "site_moments_μB": {"Ir": [0.55, -0.55], "Br": [0.03, -0.03]}, "with_spin_orbit": {"sizes_of_spin_moments_μB": {"Ir": 0.09}}, "without_it_on_the_same_k_points": {"sizes_of_spin_moments_μB": {"Ir": 0.55}}, "list_of_orders": [{"order": "the ground state's order (spins opposed in all of the Ir–Ir pairs at 7.06 Å and 2/3 at 7.11 Å)", "energy_meV_per_magnetic_atom": -2.7}, {"order": "spins opposed in all of the Ir–Ir pairs at 7.06 Å and none at 7.11 Å", "energy_meV_per_magnetic_atom": -2.5}, {"order": "parallel spins", "energy_meV_per_magnetic_atom": 0}, {"order": "spins opposed in none of the Ir–Ir pairs at 7.06 Å and 2/3 at 7.11 Å", "energy_meV_per_magnetic_atom": 2.6}]}, "structure": {"cell": {"a": 7.113, "c": 7.061}, "sites": [["Rb", "1a", 0, 0, 0], ["Na", "1d", "1/3", "2/3", 0.5], ["Ir", "1f", "2/3", "1/3", 0.5], ["Br", "6l", 0.3868, 0.0447, 0.7031]], "relaxed_in": "r²SCAN+rVV10", "starting_structure": "a calculated one from the Alexandria database"}, "ground_state": {"method": "r²SCAN+rVV10", "program": "The DFT code, and the DFT code for spin–orbit coupling, in r²SCAN's locally collinear form", "energy_above_hull_meV_per_atom": 104}, "notes_on_the_results": {"notes": ["By their coarse meshes of k-points, the list's energies can be several meV off.", "Spins are opposed in all of the Ir–Ir pairs at 7.06 Å and in 2/3 at 7.11 Å. The spins form alternating (101) layers, 4.6 Å apart. With its spins parallel, the net moment is 1.00 μB per formula unit, which counts the spin outside the spheres too.", "This is the lowest state found from seven collinear starts. The list's distances and energies, per Ir, are from rougher runs with fewer k-points, on the structure relaxed from parallel spins. With the full k-points, and relaxed only where that promised a gain, this state lies 2.8 meV per Ir below parallel spins. Relaxing this order promised next to no gain, so its structure is the one to which the parallel start relaxed. The list leaves out the state without moments, which lies at +88.", "The two runs' gaps are 0.43 eV with the coupling and 0.17 eV without it. The gap with the coupling is given as it stands, so its difference from the ground state's own gap includes the change of PAW data.", "With spin–orbit coupling, Ir's spin density can point many ways within each atom, and r²SCAN has no unique form for that. The run with it takes the locally collinear form, which follows the spin's direction at each point. The gap and Ir's spin can depend strongly on that choice, and on the code. The projected form, which is the DFT code's default and takes only the spin along one axis, tends to give narrower gaps, and the multicollinear form wider ones. None is known to be the most accurate.", "The integral of the spin density's size, whatever its direction, is 1.07 μB per formula unit with the coupling and 1.05 without it."]}}